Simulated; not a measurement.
{"formula": "Ba2CrZrO6", "space_group": "I4/mmm", "property": "band gap", "method": {"name": "HSE06, without phonons or spin–orbit coupling", "program": "dft", "known_error": "In our tests on 44 magnetic insulators of 3d metals, HSE06 missed the measured gap, mostly an edge of absorption, by 0.7 eV on average, and was usually too wide."}, "notes": ["Whether the gap is direct is judged in the zone of the magnetic cell, which is twice as large as the crystal's primitive cell and folds its bands.", "HSE06 can hold up moments and open a false gap in a compound that is really a metal, as many with one d electron or a mixed valence are.", "The remaining notes are on the crystal's structure and ground state.", "r²SCAN+U can choose the wrong magnetic order, or give one to a crystal that really has none.", "With a U, an order of the d orbitals can distort a crystal far more than it really does."], "caution": "The crystal's structure or ground state is in some doubt; see the notes after the results.", "values": {"band_gap_eV": 1.79, "gap_type": "direct", "least_direct_gap_eV": 1.79, "sizes_of_the_largest_moments_within_atomic_spheres_μB": {"Cr": 1.7}}, "structure": {"cell": {"a": 5.701, "c": 8.201}, "sites": [["Ba", "4d", 0, 0.5, 0.25], ["Cr", "2a", 0, 0, 0], ["Zr", "2b", 0, 0, 0.5], ["O", "4e", 0, 0, 0.2454], ["O", "8h", 0.2379, 0.2379, 0]], "relaxed_in": "r²SCAN+U (U = 1 eV on Cr)", "starting_structure": "a calculated one from the Alexandria database"}, "ground_state": {"method": "r²SCAN+U", "program": "dft", "energy_above_hull_meV_per_atom": 46, "band_gap_eV": 0.32, "magnetic_order": "antiferromagnetic"}, "notes_on_the_results": {"notes": ["The remaining notes are on the crystal's structure and ground state.", "The crystal's structure is within 0.1 Å of space group Fm-3m.", "The crystal's relaxation began in space group Fm-3m with 10 atoms in the primitive cell, and didn't keep that symmetry.", "The pattern of the opposed spins is in doubt, since the order that was lowest in rougher runs seems to lack a change of structure by which the ground state gained.", "Against the structure on which the magnetic orders were first compared, the lowest one's relaxation strains the crystal by up to 1.2% and shifts atoms by up to 0.04 Å."]}, "run_times": {"this_property": ["HSE06 single point with band energies (20 atoms, 32 k-points, bands at 1 k-point, spin-polarised): 27 s on 16 vCPUs (AMD EPYC)."]}}